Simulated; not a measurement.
{"formula": "Sr2TeSe", "space_group": "R3m", "property": "band gap", "method": {"name": "HSE06, without phonons or spin–orbit coupling, but for the values that name the coupling", "program": "dft", "known_error": "In our tests on 150 semiconductors to which it gave 1 to 4 eV, HSE06 missed the measured gap by 0.3 eV on average, and was up to about 1 eV too narrow in ionic ones."}, "notes": ["The change that spin–orbit coupling makes to the gap is from HSE06 made self-consistent with it.", "In our tests on 16 gaps under 4 eV, HSE06 with the coupling was 0.2 eV narrower than measured on average, and it can be 1 eV narrower in an ionic crystal.", "Coordinates of k are in the reciprocal axes of the conventional cell."], "caution": "The crystal's structure or ground state is in some doubt; see the notes after the results.", "structure": {"cell": {"a": 4.475, "c": 23.44}, "sites": [["Sr", "3a", 0, 0, 0], ["Sr", "3a", 0, 0, 0.1783], ["Te", "3a", 0, 0, 0.4212], ["Se", "3a", 0, 0, 0.5907]], "relaxed_in": "r²SCAN+rVV10", "starting_structure": "a calculated one from the Alexandria database"}, "values": {"band_gap_eV": 2.56, "gap_type": "indirect", "valence_top_at": "zone-boundary point k = (0, 0, 1.5)", "conduction_bottom_at": "zone-boundary point k = (0, 0.5, 1)", "least_direct_gap_eV": 3.11, "least_direct_gap_at": "Γ", "band_gap_with_spin_orbit_eV": 2.29, "least_direct_gap_with_spin_orbit_eV": 2.85}, "ground_state": {"method": "r²SCAN+rVV10", "program": "dft", "energy_above_hull_meV_per_atom": 97, "band_gap_eV": 2.14, "band_gap_with_spin_orbit_eV": 1.9, "magnetic_order": "none"}, "notes_on_the_results": {"notes": ["The remaining notes are on the crystal's structure and ground state.", "Another structure of this formula, one from Alexandria in space group R-3m, lies 80 meV per atom below the crystal."]}, "run_times": {"this_property": ["HSE06 single point with band energies (4 atoms, 64 k-points, bands at 2 k-points): 18 s on 16 vCPUs (Intel Xeon).", "HSE06 single point (4 atoms, 32 k-points): 6 s on 16 vCPUs (AMD EPYC).", "HSE06+SOC single point (4 atoms, 32 k-points): 37 s on 16 vCPUs (Intel Xeon).", "Together these used 16 vCPU-minutes."]}}